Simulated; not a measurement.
{"formula": "Zn4Si2O7(OH)2·H2O", "space_group": "Imm2", "property": "electric field gradients and quadrupole couplings", "method": {"name": "r²SCAN", "program": "dft", "known_error": "In our tests on 74 crystals, 83 quadrupole couplings of various elements lay typically 10% from the measured ones, and within 25% four times in five, though small ones can be far off."}, "notes": ["The gradients are for atoms at rest. Vzz is the tensor's principal value of largest size. A coupling is the size of eQVzz/h, for the isotope's tabulated quadrupole moment Q (Stone, IAEA, INDC(NDS)-0833, 2021). A site's number counts its element's sites in the structure's order.", "Our tests had no ²H. Where water or a CH₃, NH₃ or NH₄ group turns, a measured coupling is an average, and can be far smaller.", "The remaining notes are on the crystal's structure and ground state.", "The gap in r²SCAN is typically 20 to 30% too narrow, by our tests."], "caution": "Some of these results are doubtful; see the notes after them.", "structure": {"cell": {"a": 8.423, "b": 10.719, "c": 5.089}, "sites": [["Zn", "8e", 0.2029, 0.1623, 0], ["H", "4c", 0.3778, 0, 0.1736], ["H", "4c", 0.411, 0, 0.6481], ["Si", "4d", 0, 0.1465, 0.507], ["O", "2a", 0, 0, 0.5937], ["O", "2b", 0, 0.5, 0.0269], ["O", "4c", 0.3042, 0, 0.0276], ["O", "4d", 0, 0.165, 0.191], ["O", "8e", 0.1599, 0.2061, 0.6343]], "relaxed_in": "r²SCAN", "starting_structure": "a measured one from the Crystallography Open Database"}, "values": {"sites": {"Zn": {"Vzz_1e21_V_per_m2": -2.27, "asymmetry": 0.47, "Vzz_axis": "towards a neighbouring O", "isotope": "67Zn", "quadrupole_coupling_size_MHz": 6.69, "highest_NQR_line_MHz": 1.93}, "H1": {"Vzz_1e21_V_per_m2": 4.12, "asymmetry": 0.05, "isotope": "2H", "quadrupole_coupling_size_MHz": 0.285, "highest_NQR_line_MHz": 0.217}, "H2": {"Vzz_1e21_V_per_m2": 4.01, "asymmetry": 0.12, "isotope": "2H", "quadrupole_coupling_size_MHz": 0.277, "highest_NQR_line_MHz": 0.217}, "Si": {"Vzz_1e21_V_per_m2": 1.37, "asymmetry": 0.01}, "O1": {"Vzz_1e21_V_per_m2": 8.65, "asymmetry": 0.33, "isotope": "17O", "quadrupole_coupling_size_MHz": 5.35, "highest_NQR_line_MHz": 1.57}, "O2": {"Vzz_1e21_V_per_m2": -16.0, "asymmetry": 0.67, "isotope": "17O", "quadrupole_coupling_size_MHz": 9.87, "highest_NQR_line_MHz": 2.76}, "O3": {"Vzz_1e21_V_per_m2": 10.7, "asymmetry": 0.92, "isotope": "17O", "quadrupole_coupling_size_MHz": 6.59, "highest_NQR_line_MHz": 1.77}, "O4": {"Vzz_1e21_V_per_m2": -6.95, "asymmetry": 0.26, "isotope": "17O", "quadrupole_coupling_size_MHz": 4.3, "highest_NQR_line_MHz": 1.27}, "O5": {"Vzz_1e21_V_per_m2": -6.98, "asymmetry": 0.41, "isotope": "17O", "quadrupole_coupling_size_MHz": 4.32, "highest_NQR_line_MHz": 1.26}}}, "ground_state": {"method": "r²SCAN", "program": "dft", "energy_above_hull_meV_per_atom": 14, "magnetic_order": "none"}, "notes_on_the_results": {"notes": ["Where the asymmetry is near 1, Vzz's sign and axis say little."]}, "run_times": {"this_property": ["r²SCAN single point with electric field gradients (20 atoms, 192 k-points): 25 s on 4 vCPUs (AMD EPYC)."]}}